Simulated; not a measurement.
{"formula": "TaCu3Po4", "space_group": "P-43m", "property": "Bader charges", "method": {"name": "r²SCAN+rVV10, with Bader's analysis of the density", "program": "our DFT code", "known_error": "In our tests on over 100 crystals, our DFT code's and VASP's mean charges of an element differed by 0.01 e in the median, and by about 0.3 e at most, in perchlorates, where our DFT code's match a calculation with all the electrons."}, "notes": ["A Bader charge is not an oxidation state: in a salt it's usually smaller, and in an alloy it also counts how the atoms share the space.", "Our own script averages the atoms' charges, and gives any maximum of the density on a bond between two like atoms of a non-metal or metalloid to those atoms.", "The values leave out spin–orbit coupling.", "The remaining notes are on the crystal's structure and ground state.", "Nearly all the compounds of Po from which the hull is built are copies of like elements' compounds, so a missing competing phase is likelier than usual.", "Without spin–orbit coupling, the gap in r²SCAN+rVV10 of a compound of Pb, Bi or Po can be far wider than the real one, as it is in PbTe and Bi₂Te₃.", "With spin–orbit coupling a gap in r²SCAN+rVV10 is usually too narrow, so it needn't be nearer the real one than the gap without."], "values": {"mean_charges_e": {"Ta": 1.25, "Cu": 0.03, "Po": -0.33}, "mean_basin_volumes_Å3": {"Ta": 17.8, "Cu": 17.0, "Po": 37.6}}, "structure": {"cell": {"a": 6.031}, "sites": [["Ta", "1a", 0, 0, 0], ["Cu", "3d", 0.5, 0, 0], ["Po", "4e", 0.2633, 0.2633, 0.2633]], "relaxed_in": "r²SCAN+rVV10", "starting_structure": "a guess, made by putting other elements into another crystal's structure, with its cell estimated from like compounds, by learned potentials and a fit to DFT's volumes"}, "ground_state": {"method": "r²SCAN+rVV10", "program": "our DFT code", "energy_above_hull_meV_per_atom": 14, "magnetic_order": "none"}, "run_times": {"this_property": ["Our DFT code, r²SCAN+rVV10 single point with Bader charges (8 atoms, 256 k-points): 55 s on 4 vCPUs (Intel Xeon)."]}}